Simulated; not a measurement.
{"formula": "Mg2Ge", "space_group": "Fm-3m", "property": "the band gap in the modified Becke–Johnson potential, a semilocal stand-in for a hybrid", "method": {"name": "the mBJ potential, starting from the crystal as relaxed in r²SCAN", "program": "VASP 6.6.1", "run_in": "mBJ", "in_general": "Tran and Blaha's potential (2009) is made for gaps. It is self-consistent on the ground state's structure and magnetic order, without spin–orbit coupling. In our tests against measured gaps, it erred by 0.2 eV without bias for 29 common s–p semiconductors, where r²SCAN was 0.55 too low. mBJ averaged 0.7 too low for wide-gap insulators, 0.4 for empty d shells and 1.3 for copper(I). Open d shells can be far off. VASP gives the potential and its levels, and our own scripts find the band edges.", "caveats": ["The authors of mBJ fitted its two parameters to the measured band gaps of 23 solids, and this crystal may have been among them."]}, "structure": {"cell": {"a": 6.367}, "sites": [["Mg", "8c", 0.25, 0.25, 0.25], ["Ge", "4a", 0, 0, 0]], "relaxed_in": "r²SCAN", "starting_structure": "a measured one from the Crystallography Open Database"}, "values": {"band_gap_in_mBJ_in_eV": 0.62, "excess_of_the_least_direct_gap_over_the_band_gap_in_mBJ_in_eV": 1.18}, "notes_on_the_results": {"notes": ["Band gap in mBJ, by VASP, on the structure that r²SCAN gave: 0.62 eV, indirect, from Γ to X. The least direct gap is 1.80 eV, at Γ.", "The potential's strength c, which follows from the cell's mean of |∇ρ|/ρ, is 1.11. Becke and Johnson's own potential has c = 1.", "Band gap in r²SCAN itself, by our DFT code in the ground state: 0.44 eV, indirect, from Γ to X."]}, "run_times": {"this_calculation": ["VASP, mBJ ground state and band-edge search (3 atoms, 7×7×7 k-mesh): 62 s on 16 vCPUs (AMD EPYC)."]}}